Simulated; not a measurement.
{"formula": "Zr2Zn2GaAl", "space_group": "P-6m2", "property": "plasma frequency and Fermi velocity", "method": {"name": "r²SCAN", "program": "The DFT code and BoltzTraP2 26.3.1", "known_error": "In our tests on 28 metals, its plasma frequencies missed the measured ones by 13% in the median and were mostly too high, most of all in the magnets Fe and FeSn, at 1.7 and 2.6 times the measured."}, "notes": ["BoltzTraP2 interpolated the bands from 1001 irreducible k-points. The sums over the Fermi surface are at 300 K, without spin–orbit coupling. The plasma frequency is Drude's, unscreened. All electrons are taken to have one mean free path λ, which isn't calculated. Correlations that make electrons heavier are left out."], "structure": {"cell": {"a": 4.29, "c": 6.493}, "sites": [["Zr", "2g", 0, 0, 0.25], ["Zn", "1c", "1/3", "2/3", 0], ["Zn", "1f", "2/3", "1/3", 0.5], ["Ga", "1d", "1/3", "2/3", 0.5], ["Al", "1e", "2/3", "1/3", 0]], "relaxed_in": "r²SCAN", "starting_structure": "a calculated one from the Open Quantum Materials Database"}, "values": {"plasma_frequency_eV": 3.96, "rms_fermi_velocity_1e5_m_per_s": 5.43, "resistivity_times_mean_free_path_1e-16_ohm_m2": 17.9, "lowest_plasma_frequency_eV": 2.91, "highest_plasma_frequency_eV": 5.49, "resistivity_times_mean_free_path_along_best_axis_1e-16_ohm_m2": 10.3, "resistivity_times_mean_free_path_along_worst_axis_1e-16_ohm_m2": 28.6}, "ground_state": {"method": "r²SCAN", "program": "dft", "energy_above_hull_meV_per_atom": 12, "magnetic_order": "none"}, "notes_on_the_results": {"notes": ["The plasma frequency is 2.91 eV in the ab plane and 5.49 along c, with a root mean square of 3.96. On their own k-mesh, these sums have 0.35 states per eV and atom at the Fermi level.", "The resistivity times λ is 28.6 × 10⁻¹⁶ Ω m² in the ab plane and 10.3 along c, with a harmonic mean of 17.9."]}, "run_times": {"this_property": ["r²SCAN single point with band energies, 5 runs (6 atoms, 486 k-points): from 9 s (bands at 64 k-points) to 24 s (bands at 320 k-points) on 4 vCPUs (AMD EPYC), summing to 90 s.", "r²SCAN single point with band energies, 2 runs (6 atoms, 486 k-points): 8 s (bands at 384 k-points) and 14 s (bands at 1,001 k-points) on 16 vCPUs (AMD EPYC).", "BoltzTraP2, band interpolation and Boltzmann transport, 4 runs (6 atoms, 5 bands): from 5 s (64 irreducible k-points) to 14 s (1,001 irreducible k-points) on 4 vCPUs (AMD EPYC), summing to 30 s.", "Together these used 14 vCPU-minutes."]}}